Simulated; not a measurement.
{"property": "energy of a planar fault", "host": "CdS", "host_structure": "zinc-blende", "fault": "intrinsic stacking fault on (1 1 1)", "series": ["The intrinsic stacking fault on (1 1 1) in zinc-blende crystals", "Planar faults in zinc-blende CdS"], "definition": "The energy is the excess over the perfect crystal, for each unit of the fault's area. A negative energy means that the faulted crystal lies below the perfect one.", "method": "r²SCAN, with plane waves and PAW, in a periodic cell of 28 atoms with no vacuum, and one fault in its 47 Å. The stacking defines the structure, so none was searched for. The atoms and the cell relaxed along the normal, keeping the threefold symmetry. The plane waves faded out smoothly about a cutoff of 390 eV, with Gaussian smearing of 0.01 eV, and energies are taken to zero width. It was relaxed on 7×7×1 k-points, and its energy is on 11×11×1. The DFT code's search for lower electronic states ran on each final structure, and included magnetic ones. HSE06, PBEsol and LDA repeated it as single points on r²SCAN's structures, at 300, 300 and 300 eV. The structures were scaled by 0.991 for PBEsol and 0.980 for LDA, which brings the pure host to that functional's own volume. HSE06 took the coarser mesh, and its energies add r²SCAN's change from that to the finer one. TASK gave band edges alone. There is no spin–orbit coupling, and no vibration or temperature. Neighbours are listed out to 3.10 Å, or to 1.22 times the nearest one's distance if that is more.", "known_errors": "Against measured intrinsic, I2 and single Shockley faults in 20 semiconductors, the median error was 10% (6 mJ/m²) in r²SCAN, 11% in HSE06, 18% in PBEsol and 29% in LDA. r²SCAN missed by a factor of 1.7 to 4.6 in ZnO, where it was low, and in GaN, InN, BeO, ZnS and ZnSe, where it was high. Other stackings' energies weren't checked. Cells half as long again moved 14 faults' energies by 1.2 mJ/m² (0.5%) on average, and at most by 9 (2.5%).", "fault_energy_mJ_per_m2": {"r2SCAN": -11.5, "HSE06": -11.3, "PBEsol": -6.9, "LDA": -4.4}, "agreement": "The methods agree on the sign. They span 7.1, or 83% of their mean size.", "band_edges": {"about": "These are one-electron levels of the repeated cell, with no exciton. Each shift is from the perfect crystal's edge, aligned by the atoms' potentials midway between faults, and a narrowing over the gap means that the bands overlap. r²SCAN looked for the edges at the crystal's valleys and along lines of the plane's zone, and the other functionals took its best k-points, which are in the cell's first two reciprocal vectors. A share is a level's within 4 Å of a fault's middle, where 21% of the atoms lie. A level that the fault binds weakly or repels depends on the faults' spacing, and on the field that their steps of potential leave between them. A shift away from the gap comes from the repetition, and a lone fault has none. Against 12 measured falls of an exciton's energy at stacking faults, HSE06's narrowing had a median error of 23% (0.03 eV). It was within 15% for six of seven faults in 4H-SiC and 78% too large for the (4,1) fault, and 31 to 52% too small in GaN, ZnO and GaAs. Other boundaries' levels weren't checked. Cells half as long again moved five narrowings by 0.02 eV (14%) on average, and more than doubled 3C-SiC's, which is polar.", "HSE06": {"perfect_gap_eV": 2.108, "narrowing_eV": -0.003, "last_filled_level": {"shift_eV": 0.006, "share_near_a_fault": 0.22, "k_in_the_plane": [0.0, 0.0]}, "first_empty_level": {"shift_eV": 0.01, "share_near_a_fault": 0.18, "k_in_the_plane": [0.0, 0.0]}}, "r2SCAN": {"perfect_gap_eV": 1.55, "narrowing_eV": -0.003, "last_filled_level": {"shift_eV": 0.006, "share_near_a_fault": 0.22, "k_in_the_plane": [0.0, 0.0]}, "first_empty_level": {"shift_eV": 0.01, "share_near_a_fault": 0.18, "k_in_the_plane": [0.0, 0.0]}}, "TASK": {"perfect_gap_eV": 2.653, "narrowing_eV": -0.003, "last_filled_level": {"shift_eV": 0.009, "share_near_a_fault": 0.22, "k_in_the_plane": [0.0, 0.0]}, "first_empty_level": {"shift_eV": 0.011, "share_near_a_fault": 0.16, "k_in_the_plane": [0.0, 0.0]}}, "agreement_on_the_narrowing": "Every method is within 0.01 of zero."}, "rise_in_an_electron's_potential_energy_across_the_fault_towards_the_cation_face_eV": {"r2SCAN": 0.076, "HSE06": 0.079, "PBEsol": 0.066, "LDA": 0.06}, "at_the_fault_r2SCAN": {"energy_for_each_cell_of_the_plane_meV": -10.7, "area_of_that_cell_ang2": 14.96, "on_the_coarser_mesh_mJ_per_m2": -11.6, "expansion_along_the_normal_ang": -0.008, "before_relaxing_mJ_per_m2": -11.4, "layers_by_cubic_or_hexagonal_stacking": "cccccchhcccccc", "nearest_inequivalent_atoms": [{"element": "S", "height_ang": -3.82, "stacking": "cubic", "neighbours_ang": "4 Cd at 2.545", "bader_charge_e": -0.94}, {"element": "Cd", "height_ang": -2.97, "stacking": "hexagonal", "neighbours_ang": "4 S at 2.545", "bader_charge_e": 0.94}, {"element": "S", "height_ang": -0.42, "stacking": "hexagonal", "neighbours_ang": "4 Cd at 2.544", "bader_charge_e": -0.95}, {"element": "Cd", "height_ang": 0.42, "stacking": "hexagonal", "neighbours_ang": "4 S at 2.544", "bader_charge_e": 0.94}, {"element": "S", "height_ang": 2.97, "stacking": "hexagonal", "neighbours_ang": "4 Cd at 2.543", "bader_charge_e": -0.94}, {"element": "Cd", "height_ang": 3.81, "stacking": "cubic", "neighbours_ang": "4 S at 2.543", "bader_charge_e": 0.94}]}, "perfect_crystal_r2SCAN": {"space_group": "F-43m (216)", "unstrained_cell_to_which_the_indices_refer": {"a_ang": 5.878, "b_ang": 5.878, "c_ang": 5.878, "alpha": 90.0, "beta": 90.0, "gamma": 90.0}, "bulk_modulus_at_fixed_shape_and_sites_GPa": 61, "unstrained_gap_eV": 1.55, "atoms": [{"element": "S", "neighbours_ang": "4 Cd at 2.545", "bader_charge_e": -0.94}, {"element": "Cd", "neighbours_ang": "4 S at 2.545", "bader_charge_e": 0.94}]}, "structure_r2SCAN": {"space_group": "P3m1 (156)", "cell_ang": [[4.156, 0.0, 0.0], [2.078, 3.599, 0.0], [0.0, 0.0, 47.499]], "atoms_ang": ["Cd 0.000 0.000 0.004", "S 0.000 0.000 2.549", "Cd 4.156 2.400 3.397", "S 4.156 2.400 5.942", "Cd 2.078 1.200 6.790", "S 2.078 1.200 9.336", "Cd 0.000 0.000 10.183", "S 0.000 0.000 12.729", "Cd 4.156 2.400 13.577", "S 4.156 2.400 16.122", "Cd 2.078 1.200 16.970", "S 2.078 1.200 19.515", "Cd 0.000 0.000 20.364", "S 0.000 0.000 22.909", "Cd 2.078 1.200 23.755", "S 2.078 1.200 26.300", "Cd 0.000 0.000 27.143", "S 0.000 0.000 29.689", "Cd 4.156 2.400 30.537", "S 4.156 2.400 33.082", "Cd 2.078 1.200 33.930", "S 2.078 1.200 36.475", "Cd 0.000 0.000 37.323", "S 0.000 0.000 39.869", "Cd 4.156 2.400 40.716", "S 4.156 2.400 43.262", "Cd 2.078 1.200 44.110", "S 2.078 1.200 46.655"]}, "run_times": ["r²SCAN relaxation of the perfect crystal, in the DFT code (2 atoms): 7 s on 8 vCPUs (AMD EPYC).", "r²SCAN relaxation of a fault, with single points of it and of the perfect crystal, in the DFT code (28 atoms): 140 s on 16 vCPUs (AMD EPYC).", "HSE06 single points on r²SCAN's structures, in the DFT code (28 atoms): 598 s on 16 vCPUs (AMD EPYC 9755).", "PBEsol search for the perfect crystal's volume, in the DFT code (2 atoms): 15 s on 8 vCPUs (Intel Xeon).", "PBEsol single points on r²SCAN's structures, in the DFT code (28 atoms): 44 s on 16 vCPUs (AMD EPYC).", "LDA search for the perfect crystal's volume, in the DFT code (2 atoms): 14 s on 8 vCPUs (Intel Xeon).", "LDA single points on r²SCAN's structures, in the DFT code (28 atoms): 84 s on 16 vCPUs (AMD EPYC).", "TASK single points on r²SCAN's structures, in the DFT code (28 atoms): 131 s on 16 vCPUs (AMD EPYC)."]}